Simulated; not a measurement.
{"formula": "SrIn2O4", "space_group": "Pnma", "property": "the band gap in LAK, TASK, mTASK or HLE17, semilocal stand-ins for a hybrid", "method": {"name": "a meta-GGA made for gaps, starting from the crystal as relaxed in r²SCAN", "program": "VASP 6.6.1", "settings": {"functional": "TASK"}, "run_in": "TASK", "in_general": "Each meta-GGA is self-consistent on the ground state's structure and magnetic order, without spin–orbit coupling. Against measured gaps, our mean signed errors for s–p semiconductors and for insulators over 4.5 eV were: TASK +0.1 and −0.5 eV, mTASK +0.4 and +0.5, LAK −0.2 and −2.4, HLE17 −0.3 and −1.7, and r²SCAN −0.6 and −2.5. All were low for oxides with empty d shells, and TASK averaged −0.7 in oxides and fluorides. VASP gives the levels, and our own scripts find the band edges. Any check in GPAW calls Libxc through a wrapper of our own for LAK and HLE17, and makes some of its PAW files afresh."}, "structure": {"cell": {"a": 9.85, "b": 3.276, "c": 11.531}, "sites": [["Sr", "4c", 0.2442, 0.25, 0.1526], ["In", "4c", 0.0695, 0.25, 0.3887], ["In", "4c", 0.0812, 0.25, 0.8939], ["O", "4c", 0.0805, 0.25, 0.5745], ["O", "4c", 0.2933, 0.25, 0.8334], ["O", "4c", 0.3792, 0.25, 0.5211], ["O", "4c", 0.4773, 0.25, 0.2828]], "relaxed_in": "r²SCAN", "starting_structure": "a measured one from the Crystallography Open Database"}, "values": {"band_gap_in_TASK_in_eV": 3.6, "excess_of_the_least_direct_gap_over_the_band_gap_in_TASK_in_eV": 0.06}, "notes_on_the_results": {"notes": ["Band gap in TASK, by VASP, on the structure that r²SCAN gave: 3.60 eV, indirect, from a point near k = (0, 0.2, 0.43) to Γ. The least direct gap is 3.66 eV, at Γ. Here k is in the reciprocal axes of the conventional cell.", "Band gap in r²SCAN itself, by our DFT code in the ground state: 2.59 eV, indirect, from a point near k = (0, 0.19, 0.41) to Γ."]}, "run_times": {"this_calculation": ["VASP, TASK ground state and band-edge search (28 atoms, 24 k-points): 59 min on 16 vCPUs (AMD EPYC)."]}}